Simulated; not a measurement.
{"property": "cleavage", "host": "V2AlC", "host_structure": "MAX-phase", "plane": "(1 0 -1 0)", "series": ["The cleavage of MAX-phase V2AlC", "The cleavage of MAX-phase crystals on (1 0 -1 0)"], "definition": "The work of separation is the energy to part the crystal at a cut, per unit area, and so is the sum of the two new faces' energies. The rigid one moves the two sides apart with no atom relaxed, and the traction is its slope with the opening. The cut is the one with the lowest relaxed work that was found in the plane's own cell, and the lowest work also counts any wider cell that was searched. Griffith's toughness is the stress intensity at which a sharp mode-I crack on this plane releases the lowest work, by anisotropic elasticity in plane strain. It is given as a range over the directions of the crack's front. It leaves out lattice trapping and plastic flow, so a ductile metal's real toughness is far higher. The z axis is the plane's normal, so a slab's upper face is (1 0 -1 0).", "method": "r²SCAN in VASP 6.6.1 (a patched build), on 56 atoms that are 17.5 Å thick, in a cell of 2.88 × 13.11 Å, with about 12.5 Å of vacuum once they're apart. The learned potential PET-MAD ranked 21 cuts of the plane's own cell, and searched the lowest for other forms, in 158 relaxations from shakes and bursts of heat. No wider cell was searched. r²SCAN then relaxed the starts that are listed, and every value and structure here is DFT's. No atom was added or removed, and a reconstruction of a longer period would be missed. Proposed forms in which a layer peels off were left out, since in a metastable crystal they begin another phase. So were clean faces on which the search's heat or hard shakes had put an atom on another element's site, or sunk one metal below another, which takes diffusion. The slab's middle, with 14 of its atoms, was held as in the crystal. The rest was relaxed on 14 k-points, and the energy is on 40 k-points, with Methfessel–Paxton smearing of 0.2 eV and, where its faces differ, a dipole correction. A relaxation had that only if the slab has a gap and its two vacuum levels differ by over 1 eV. The closed cell has the same points in the plane, and its cut was opened by lengthening its third vector, with fewer points along that as it opens, which can move the curve's tail by up to 3% of the work. All values are from plane waves to 600 eV and the PAW datasets V_sv_GW, Al and C_GW_new. Stresses were corrected for the basis's Pulay stress. Moments, parallel on each face, were tried on any d elements among the atoms that lose bonds, and then also on any C or N that loses about three or more. A magnetic state is given if it's over 4 meV lower, so where moments are just setting in, a traction can be too high by a few per cent of the peak. PBEsol and RPBE repeated the key energies, and the traction at r²SCAN's peak, as single points on its structures, strained to their own lattices. The other functionals had the starting moments of r²SCAN's magnetic states, and tried no others. Bader's charges are from critic2. Neighbours are listed out to 2.45 Å, or to 1.22 times the nearest one's distance if that is more, and gaps are those on the k-mesh. There is no spin–orbit coupling, zero-point motion or temperature.", "known_errors": "The main method missed its check against published measurements, most of them taken from abstracts or at second hand: Griffith's toughness was off by 64% (1.3 MPa√m) at the median of 12 measured planes of metallic crystals, and too low in 9, as plastic flow adds to the real one, and the order was right in 60% of the pairs whose measurements differ by over 30%. The plane of lowest toughness was one that is seen to cleave most readily in 36 of 47 crystals. In a sample of planes, a finer k-mesh or a thicker slab moved the work by under 1%, but by 3% where a face reconstructs deeply. Single points in a second code, our DFT code, on the same structures gave most works within 2%, and all within about 4%. With dispersion a slab still attracts its images: twice the vacuum raised such functionals' works by up to 0.013 J/m², which is 3% of a layered crystal's. A harder search of the wider cells was then added wherever a wider form competes, except in metallic elements, but such a plane may have a still lower one. The traction is that of the cut of the lowest rigid work, and on the learned potential another cut's peak is over 10% lower in 4% of planes.", "doubts": ["Some of these results are doubtful; see the notes after them."], "rigid_work_of_separation_J_per_m2": {"r2SCAN": 5.07, "PBEsol": 5.54, "RPBE": 4.45, "r2SCAN+rVV10": null}, "relaxed_work_of_separation_J_per_m2": {"r2SCAN": 4.61, "PBEsol": 4.96, "RPBE": 3.91, "r2SCAN+rVV10": null}, "agreement_on_the_lowest_work": "The methods span 1.05 J/m², or 23% of their mean size.", "peak_traction_GPa": {"r2SCAN": 38.2, "PBEsol": 39.6, "RPBE": 34.1, "r2SCAN+rVV10": null}, "agreement_on_the_traction": "The methods span 5.5 GPa, or 15% of their mean size.", "opening_at_the_peak_r2SCAN_ang": 0.53, "Griffith_toughness_r2SCAN_MPa_sqrt_m": [1.24, 1.27], "stiffness_along_the_normal_r2SCAN_GPa": 355, "cut": {"bonds_broken_in_the_cell": "4 V–C of 2.01 Å, 4 V–Al of 2.72 Å, 4 Al–Al of 2.88 Å", "outermost_atoms": "1 Al on both faces", "shape": "the sides interlock by 0.83 Å", "bonds_broken_per_nm2": 31.7, "rigid_work_per_broken_bond_r2SCAN_eV": 1.0}, "perfect_crystal_r2SCAN": {"space_group": "P6_3/mmc (194)", "conventional_cell_to_which_the_indices_refer": {"a_ang": 2.885, "c_ang": 13.115, "gamma": 120.0}, "atoms": [{"element": "V", "neighbours_ang": "3 C at 2.010", "bader_charge_e": 0.99}, {"element": "Al", "neighbours_ang": "6 V at 2.723, 6 Al at 2.885", "bader_charge_e": -0.25}, {"element": "C", "neighbours_ang": "6 V at 2.010", "bader_charge_e": -1.73}]}, "rigid_opening_r2SCAN": {"columns": ["opening_ang", "energy_J_per_m2", "traction_GPa", "largest_moment_muB"], "rows": ["0 | 0.0 | 0.08 | –", "0.15 | 0.179 | 21.7 | –", "0.3 | 0.599 | 33.1 | –", "0.45 | 1.135 | 37.7 | –", "0.53 | 1.438 | 38.2 | –", "0.6 | 1.704 | 37.8 | –", "0.8 | 2.426 | 34.0 | –", "1.05 | 3.184 | 26.5 | –", "1.4 | 3.907 | 15.4 | 0.77", "1.9 | 4.449 | 7.44 | 0.87", "2.6 | 4.795 | 3.16 | 0.92", "3.6 | 4.985 | 1.07 | 0.92", "apart | 5.068 | – | 0.92"]}, "starts_on_the_coarser_mesh_r2SCAN": [{"start": "the rigid cut", "work_J_per_m2": 4.62}, {"start": "the rigid cut", "cut": {"bonds_broken_in_the_cell": "4 V–C of 2.01 Å, 6 V–Al of 2.72 Å, 4 Al–Al of 2.88 Å", "outermost_atoms": "2 V on the upper face and 1 Al on the lower", "shape": "it shares one atomic plane's atoms between the sides"}, "work_J_per_m2": 5.61}, {"start": "the rigid cut", "cut": {"bonds_broken_in_the_cell": "4 V–C of 2.01 Å, 6 V–Al of 2.72 Å, 4 Al–Al of 2.88 Å", "outermost_atoms": "1 V on both faces", "shape": "the sides interlock by 1.67 Å"}, "work_J_per_m2": 5.69}, {"start": "the potential's lowest", "cut": {"bonds_broken_in_the_cell": "4 V–C of 2.01 Å, 6 V–Al of 2.72 Å, 4 Al–Al of 2.88 Å", "outermost_atoms": "2 V on the upper face and 1 Al on the lower", "shape": "it shares one atomic plane's atoms between the sides"}, "work_J_per_m2": 5.31}, {"start": "a trial of moments", "work_J_per_m2": 4.61, "ended": "as the one given"}, {"start": "a shake of the best", "work_J_per_m2": 4.61}], "relaxed_slab_r2SCAN": {"work_function_eV": 4.3, "moment_muB_per_cell": 2.65, "outermost_atoms_of_either_face": [{"element": "Al", "depth_ang": 0.0, "moved_outwards_ang": -0.13, "moved_sideways_ang": 0.0, "neighbours_ang": "4 V at 2.718, 2 Al at 2.839, 2 Al at 2.885", "bader_charge_e": -0.28, "moment_muB": -0.02}, {"element": "V", "depth_ang": 0.88, "moved_outwards_ang": -0.18, "moved_sideways_ang": 0.03, "neighbours_ang": "2 C at 1.979", "bader_charge_e": 0.81, "moment_muB": 0.45}, {"element": "C", "depth_ang": 1.42, "moved_outwards_ang": 0.12, "moved_sideways_ang": 0.09, "neighbours_ang": "4 V at 1.984, 1 V at 2.152", "bader_charge_e": -1.63, "moment_muB": -0.03}, {"element": "V", "depth_ang": 2.36, "moved_outwards_ang": 0.0, "moved_sideways_ang": 0.04, "neighbours_ang": "3 C at 1.986", "bader_charge_e": 1.15, "moment_muB": -0.01}, {"element": "Al", "depth_ang": 2.45, "moved_outwards_ang": -0.08, "moved_sideways_ang": 0.0, "neighbours_ang": "2 V at 2.642, 4 V at 2.717, 2 Al at 2.824, 2 Al at 2.839, 2 Al at 2.885", "bader_charge_e": -0.09, "moment_muB": 0.0}], "structure": {"cell_ang": [[2.885, 0.0, 0.0], [0.0, 13.115, 0.0], [0.0, 0.0, 30.8]], "atoms_ang": ["V 0.000 -7.639 8.746", "V 0.000 -12.033 8.746", "Al -1.442 -3.279 6.382", "V 0.000 -1.151 7.263", "V 0.000 -5.407 7.263", "Al 1.442 -9.836 9.522", "C 1.442 0.094 7.800", "C 1.442 -6.651 7.800", "V 1.442 -7.690 11.255", "V 1.442 -11.982 11.255", "Al 0.000 -3.279 8.828", "V 1.442 -1.105 9.586", "V 1.442 -5.452 9.586", "Al 2.885 -9.836 12.063", "C 2.885 0.024 10.423", "C 2.885 -6.581 10.423", "V 2.885 -7.682 13.744", "V 2.885 -11.990 13.744", "Al 1.442 -3.279 11.256", "V 2.885 -1.118 12.069", "V 2.885 -5.439 12.069", "Al 4.327 -9.836 14.577", "C 4.327 0.002 12.914", "C 4.327 -6.560 12.914", "V 4.327 -7.682 16.242", "V 4.327 -11.990 16.242", "Al 2.885 -3.279 13.744", "V 4.327 -1.125 14.577", "V 4.327 -5.433 14.577", "Al 5.769 -9.836 17.075", "C 5.769 0.000 15.410", "C 5.769 -6.557 15.410", "V 5.769 -7.676 18.750", "V 5.769 -11.997 18.750", "Al 4.327 -3.279 16.242", "V 5.769 -1.125 17.075", "V 5.769 -5.433 17.075", "Al 7.211 -9.836 19.564", "C 7.211 -0.002 17.905", "C 7.211 -6.555 17.905", "V 7.211 -7.662 21.233", "V 7.211 -12.010 21.233", "Al 5.769 -3.279 18.756", "V 7.211 -1.133 19.564", "V 7.211 -5.424 19.564", "Al 8.654 -9.836 21.992", "C 8.654 -0.024 20.396", "C 8.654 -6.534 20.396", "V 8.654 -7.708 23.557", "V 8.654 -11.964 23.557", "Al 7.211 -3.279 21.298", "V 8.654 -1.081 22.073", "V 8.654 -5.476 22.073", "Al 10.096 -9.836 24.438", "C 10.096 -0.094 23.020", "C 10.096 -6.464 23.020"]}}, "notes_on_the_results": {"doubts": ["From either of two starts, a single point for PBEsol's value kept under half the moments of the state that it repeats, so it may be another magnetic state's.", "From either of two starts, a single point for RPBE's value kept under half the moments of the state that it repeats, so it may be another magnetic state's.", "r²SCAN+rVV10 gave no result. Its run crashed, or ran out of time or memory.", "r²SCAN gave the host's atoms at the faces moments of up to 0.92 μB, though the crystal isn't a magnet. It tends to overstate metals' magnetism."]}, "run_times": ["r²SCAN relaxation of the crystal, in VASP (8 atoms): 649 s on 32 vCPUs (AMD EPYC).", "a search of cuts and their faces on the learned potential PET-MAD (56 atoms): 660 s on 16 vCPUs (AMD EPYC).", "r²SCAN relaxation of a slab, in VASP, 8 runs (56 atoms): 3,996 to 20,225 s each on 32 vCPUs (AMD EPYC, Intel Xeon).", "r²SCAN relaxation of a slab, from a shake, in VASP (56 atoms): 30,627 s on 32 vCPUs (AMD EPYC).", "r²SCAN single point of a slab, in VASP, 5 runs (56 atoms): 2,103 to 9,166 s each on 32 vCPUs (AMD EPYC, Intel Xeon).", "r²SCAN single point of the closed cell, in VASP (56 atoms): 1,907 s on 32 vCPUs (AMD EPYC).", "r²SCAN single point of a partly opened cut, in VASP, 11 runs (56 atoms): 1,634 to 16,139 s each on 32 vCPUs (AMD EPYC, Intel Xeon).", "PBEsol relaxation of the crystal, in VASP (8 atoms): 144 s on 32 vCPUs (AMD EPYC).", "PBEsol single point of the closed cell, in VASP (56 atoms): 3,198 s on 32 vCPUs (Intel Xeon).", "PBEsol single point of a slab, in VASP, 4 runs (56 atoms): 5,061 to 11,846 s each on 32 vCPUs (AMD EPYC, Intel Xeon).", "PBEsol single point of a partly opened cut, in VASP (56 atoms): 2,443 s on 32 vCPUs (AMD EPYC).", "RPBE relaxation of the crystal, in VASP (8 atoms): 146 s on 32 vCPUs (AMD EPYC).", "RPBE single point of the closed cell, in VASP (56 atoms): 2,240 s on 32 vCPUs (AMD EPYC).", "RPBE single point of a slab, in VASP, 4 runs (56 atoms): 6,464 to 11,002 s each on 32 vCPUs (AMD EPYC).", "RPBE single point of a partly opened cut, in VASP (56 atoms): 2,695 s on 32 vCPUs (AMD EPYC).", "r²SCAN+rVV10 single point of the closed cell, in VASP (56 atoms): 2,144 s on 32 vCPUs (AMD EPYC).", "r²SCAN+rVV10 single point of a slab, in VASP (56 atoms): 8,117 s on 32 vCPUs (AMD EPYC).", "a single point, in VASP, with no result as it passed its time limit: 36,004 s on 32 vCPUs (Intel Xeon).", "r²SCAN+rVV10 single point of a partly opened cut, in VASP (56 atoms): 2,473 s on 32 vCPUs (AMD EPYC).", "r²SCAN phonons and stiffness of the unstrained crystal, in VASP (32 atoms): 9,220 s on 32 vCPUs (AMD EPYC)."]}